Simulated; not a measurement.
{"formula": "Y5Mo2O12", "space_group": "C2", "property": "a calculation that gave no result", "of": {"calculation": "a search for hops corrected by DFT", "settings": {"ion": "O", "by": "vacancy", "directions": 1}}, "method": {"name": "a search for hops corrected by DFT, for the crystal as relaxed in r²SCAN+U (U = 2.7 eV on Mo)", "program": "UPET 0.3.1, and the DFT code"}, "notes": ["Those differ slightly, which adds to the error of any difference between the runs, and can by itself fail a check.", "The remaining notes are on the crystal's structure and ground state.", "The gap in r²SCAN+U may be too narrow, but a U on Mo or W can also open a gap in a crystal that is really a metal.", "r²SCAN+U can choose the wrong magnetic order, or give one to a crystal that really has none.", "With a U, an order of the d orbitals can distort a crystal far more than it really does."], "structure": {"cell": {"a": 12.268, "b": 5.753, "c": 7.484, "beta": 107.96}, "sites": [["Y", "2a", 0, 0, 0], ["Y", "4c", 0.1864, 0.5042, 0.3231], ["Y", "4c", 0.1949, 0.4998, 0.861], ["Mo", "2b", 0, 0.2381, 0.5], ["Mo", "2b", 0, 0.7938, 0.5], ["O", "4c", 0.0003, 0.0137, 0.2972], ["O", "4c", 0.0004, 0.5124, 0.6831], ["O", "4c", 0.1535, 0.7502, 0.0728], ["O", "4c", 0.1562, 0.2539, 0.0774], ["O", "4c", 0.1589, 0.7503, 0.5816], ["O", "4c", 0.1684, 0.2654, 0.5835]], "relaxed_in": "r²SCAN+U (U = 2.7 eV on Mo)", "starting_structure": "a measured one from the Crystallography Open Database"}, "ground_state": {"method": "r²SCAN+U", "program": "dft", "energy_above_hull_meV_per_atom": 0, "magnetic_order": "ferromagnetic"}, "notes_on_the_results": {"notes": ["No barrier is given for O by vacancies, since DFT didn't settle the saddle in 10 steps from the learned potential's structure. The search ran in the learned potential PET-OMat, in a supercell of 76 atoms that repeats every 9.4 Å, with the crystal's lattice held. The vacancy is made by removing O²⁻, against a uniform background charge. As the potential relaxes it in this supercell, without DFT, the vacancy is lowest at O3. It is 0.01 eV higher at O4, 0.12 eV higher at O6, 0.15 eV higher at O5 and 0.60 eV higher at O1. In r²SCAN+U, O3 is the lowest, and O4 is 0.16 eV higher, O6 is 0.26 eV higher and O5 is 0.29 eV higher. Energies are counted from the vacancy's lowest form, and the potential's values, in the same supercell, are in brackets. Those values and all of the potential's other figures below come from structures that the potential relaxed and DFT didn't. The vacancy's hops calculated in r²SCAN+U are one from O6 to O5, of 2.79 Å along b, with its saddle at 0.98 eV (0.66); one from O6 to O5, of 2.97 Å along b, at 1.01 eV (0.78). DFT's steps broke off before they had settled the saddle at 1.01 eV, so that energy is only the last step's, and is no result. The potential's own energies, on structures that it relaxed and DFT didn't, give 0.78 eV in this supercell. Taken as they stand, DFT's give a path along b at 1.01 eV. That figure comes from a run that broke down, so it is no result. The potential's own figures are also in doubt, since the top of a hop that may decide the barrier changes from 0.78 to 0.59 eV between supercells of 76 and 304 atoms. Within one search, any second potential only recalculates the energies, with no atom moved, and its figures aren't given here.", "The remaining notes are on the crystal's structure and ground state.", "The crystal's relaxation began in space group C2/m with 19 atoms in the primitive cell, and didn't keep that symmetry."]}, "run_times": {"this_calculation": ["The learned potential PET-OMat, relaxations and nudged elastic bands for a vacancy's hops, then single points of the smaller cell in MACE-MPA-0 (75 atoms, at least 11 paths, minima and saddles relaxed again with 303 atoms): 20 min on 16 vCPUs (AMD EPYC).", "The learned potential PET-OMat, finite-difference Hessian to precondition DFT's steps, 6 runs (75 atoms): 37 to 67 s each on 4 vCPUs, summing to 5.0 min.", "r²SCAN+U single point, 19 runs (75 atoms, 1 k-point, spin-polarised, charged cell): 77 s to 4.7 min each on 4 vCPUs (AMD EPYC), summing to 40 min.", "r²SCAN+U single point, with its SCF unconverged, 2 runs (75 atoms, 1 k-point, spin-polarised, charged cell): 11 to 13 min each on 4 vCPUs (AMD EPYC).", "r²SCAN+U single point, 2 runs (75 atoms, 1 k-point, spin-polarised, charged cell): 4.1 to 7.0 min each on 16 vCPUs (AMD EPYC).", "r²SCAN+U single point, 5 runs (75 atoms, 1 k-point, spin-polarised, charged cell): 5.1 to 7.3 min each on 4 vCPUs (AMD EPYC), summing to 31 min.", "r²SCAN+U single point, 32 runs (75 atoms, 1 k-point, spin-polarised, charged cell): 48 s to 3.4 min each on 4 vCPUs (AMD EPYC), summing to 43 min.", "Together these used 18 vCPU-hours."]}}